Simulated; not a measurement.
{"formula": "BaCa2WN4", "space_group": "Pmn2_1", "property": "spin–orbit splittings at the band edges", "method": {"name": "r²SCAN with spin–orbit coupling", "program": "dft", "known_error": "In our tests on 11 semiconductors with no atom heavier than tellurium, r²SCAN's split-off energies were typically 5% under the measured ones (in Carrier and Wei, arXiv:cond-mat/0403409), while its gaps are usually too narrow, and its spin splittings have had only one test against measurement (Sakano et al., arXiv:1205.3005)."}, "notes": ["The bands, and so the gap, were made self-consistent with spin–orbit coupling, with no atom moved.", "Coordinates of k are in the reciprocal axes of the conventional cell.", "The remaining notes are on the crystal's structure and ground state.", "The gap in r²SCAN is typically 20 to 30% too narrow, by our tests."], "values": {"r²SCAN_gap_without_the_coupling_eV": 2.97, "r²SCAN_gap_with_the_coupling_eV": 2.96, "valence_top_at": "zone-boundary point k = (0, 0.5, 0)", "conduction_bottom_at": "Γ", "valence_spin_splitting_meV": 0, "valence_spin_splitting_coefficient_α_eV_Å": 0.12, "conduction_spin_splitting_meV": 0, "conduction_spin_splitting_coefficient_α_eV_Å": 0.06}, "structure": {"cell": {"a": 7.958, "b": 6.322, "c": 5.859}, "sites": [["Ba", "2a", 0, 0.1558, 0], ["Ca", "4b", 0.2452, 0.3281, 0.4891], ["W", "2a", 0, 0.8058, 0.4744], ["N", "2a", 0, 0.102, 0.5149], ["N", "2a", 0, 0.766, 0.1588], ["N", "4b", 0.195, 0.6808, 0.5943]], "relaxed_in": "r²SCAN", "starting_structure": "a calculated one from the Alexandria database"}, "ground_state": {"method": "r²SCAN", "program": "dft", "energy_above_hull_meV_per_atom": 44, "magnetic_order": "none"}, "notes_on_the_results": {"notes": ["Without the coupling, neither edge is a threefold level that lies clear of the other bands, so no split-off energy is given.", "Spins at the valence edge: the band's two branches lie within 1 meV of each other. Near the zone-boundary point k = (0, 0.5, 0) they part by 2αk, with a linear coefficient α of 0.12 eV Å along [1 0 0] and next to nothing across it. The spins keep mostly to one axis, along [0 1 0]. Their component along it makes up 100% of their squared length, with each direction of k weighted by its splitting squared. Rashba's pattern makes up 49% of the spins' squared length, with the same weights.", "Spins at the conduction edge: the band's two branches lie within 1 meV of each other. Near Γ they part by 2αk, with a linear coefficient α of 0.06 eV Å along [1 0 0], under 0.05 along [0 1 0], and next to nothing at right angles to both. The spins mix Rashba's pattern with Dresselhaus's. Their component along any one axis makes up at most 87% of their squared length, with each direction of k weighted by its splitting squared. Rashba's pattern makes up 17% of the spins' squared length, with the same weights.", "The remaining notes are on the crystal's structure and ground state.", "The crystal lies 44 meV per atom above another structure of this formula, one from the Materials Project in space group Pbca."]}, "run_times": {"this_property": ["r²SCAN+SOC single point with band energies (16 atoms, 36 k-points, with a search for the band edges over many further k-points): 65 s on 16 vCPUs (AMD EPYC)."]}}